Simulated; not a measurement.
{"formula": "Y2RhAgGa4", "space_group": "Amm2", "property": "orbital make-up of the electronic states", "method": {"name": "r²SCAN, with Löwdin's projections of the states", "program": "our DFT code", "known_error": "In our tests on 61 crystals, our DFT code and VASP agreed within 0.05 eV on a centre and 1 point on a share nine times in ten, but another choice of orbitals often changes a share by 10 to 60% of itself, and typically moves a centre by 0.1 eV, or by 0.3 for an early metal's d and 0.7 for a metal's p."}, "notes": ["Our DFT code projects the states on free atoms' orbitals, made orthogonal by Löwdin's method, and our own script averages over energy, so counts and shares are approximate.", "A shell's centre is the mean energy of the middle 80% of its filled states, over all its element's atoms, and its marks are the means around their 10% and 90% points. Its count includes its share of the bonds, so a formally empty shell has one too.", "Energies are from the Fermi level, and states are counted down to −12 eV, or −17 for Y 4d, Ga 4s and Ga 4p. A shell may have gaps between its marks, so its centre is a mean and needn't be a level. Weight in a distant band can pull a mark far out, and the centre too.", "Densities of states are of both spins, and are converged to about 5%, except beside narrow peaks and in dips. Those at the Fermi level are averaged over about 0.1 eV, so beside a steep edge they take in its tail.", "The rest of the states lies in shells that aren't named, such as most elements' outer s, or in no orbital, as between the atoms. Most metals' empty p shells aren't projected on, so their neighbours' counts and shares take in part of that weight.", "The d shell of Y is wide enough to take in part of the neighbours' states, so its weight in the filled states and at the Fermi level can be too high."], "values": {"filled_shells": {"Y 4d": {"electrons_per_atom": 2.1, "centre_eV": -2.43, "lower_mark_eV": -6.9, "upper_mark_eV": -0.3}, "Rh 4d": {"electrons_per_atom": 8.4, "centre_eV": -2.3, "lower_mark_eV": -3.8, "upper_mark_eV": -0.9}, "Ag 4d": {"electrons_per_atom": 9.6, "centre_eV": -5.7, "lower_mark_eV": -6.5, "upper_mark_eV": -4.6}, "Ga 4s": {"electrons_per_atom": 1.1, "centre_eV": -6.7, "lower_mark_eV": -9.0, "upper_mark_eV": -2.4}, "Ga 4p": {"electrons_per_atom": 2.3, "centre_eV": -2.88, "lower_mark_eV": -7.0, "upper_mark_eV": -0.5}}, "states_at_the_fermi_level_per_eV_per_atom": 0.4, "mean_states_per_eV_per_atom_in_ranges_from_the_fermi_level": {"−1.5 to 0 eV": 0.59, "−0.3 to 0 eV": 0.49, "0 to 0.3 eV": 0.34, "0 to 1.5 eV": 0.32}, "shares_at_the_fermi_level_percent": {"Y 4d": 41, "Ga 4p": 34, "Rh 4d": 14, "Ga 4s": 3, "Ag 4d": 2, "the rest": 6}, "states_at_the_fermi_level_per_eV_per_atom_of_its_element": {"Y 4d": 0.65, "Rh 4d": 0.45, "Ag 4d": 0.062, "Ga 4s": 0.027, "Ga 4p": 0.27}}, "structure": {"cell": {"a": 6.619, "b": 4.407, "c": 10.18}, "sites": [["Y", "2a", 0, 0, 0], ["Y", "2b", 0.5, 0, 0.175], ["Rh", "2a", 0, 0, 0.2872], ["Ag", "2b", 0.5, 0, 0.8833], ["Ga", "4c", 0.1907, 0, 0.7122], ["Ga", "4c", 0.2999, 0, 0.458]], "relaxed_in": "r²SCAN", "starting_structure": "a calculated one from the Open Quantum Materials Database"}, "ground_state": {"method": "r²SCAN", "program": "our DFT code", "energy_above_hull_meV_per_atom": 45, "magnetic_order": "none"}, "notes_on_the_results": {"notes": ["Within 1.5 eV of the Fermi level the density of states, per eV and atom and averaged over about 0.1 eV, is highest (0.73) at −1.15 eV. Within 1.5 eV of the Fermi level it is lowest (0.24) at +1.25 eV."]}, "run_times": {"this_property": ["Our DFT code, r²SCAN single point with density of states (8 atoms, 486 k-points, 2,560-point k-mesh for the density of states): 50 s on 16 vCPUs (AMD EPYC)."]}}